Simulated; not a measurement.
{"material": "amorphous Dy₀.₈Ta₀.₂O₁.₇ on GaN", "family": "amorphous insulators on GaN and silicon carbide", "design": {"channel": "GaN", "host": "Dy", "guest": "Ta", "share": 0.2, "nitrogen": 0}, "what": "one periodic stack of amorphous Dy₀.₈Ta₀.₂O₁.₇ and GaN(0001), with two interfaces", "formula": "Dy32Ga120Ta8H18N120O77", "method": "Quenched from the melt with the learned potential PET-MAD, and partly relaxed in r²SCAN (our DFT code) with the channel's inner planes held. The barriers use this stack's line-up, HSE06 edges for the channel, and dielectric-dependent PBE0 edges for the vibrating glass. The channel is two mirrored halves, whose backs are capped with hydrogen and face each other across a gap.", "check_against_measurements": {"summary": "Barriers for holes were compared with 18 photoemission values from three groups, mostly of simple oxides on GaN. A change of insulator within one group's values was 0.63 eV off, against 1.03 eV for predicting no change, but among the metal oxides alone it was hardly better than predicting no change. Barriers for electrons failed the same check (1.6 eV off, no better than no change), and oxynitrides, the interface's own dipole and the other properties are unchecked.", "properties": {"barrier for holes": {"bar": "missed, with an error in a change of 0.63 eV, where 0.5 was allowed and predicting no change gives 1.03", "least_change_taken_as_resolved": "0.65 eV"}}, "failed": {"barrier for electrons": "an error in a change of 1.63 eV, against a bar of 0.50 and 1.60 for predicting no change"}}, "known_limit": "Against 12 measured cases on GaN and SiC, ten of this method's conduction edges were within about 0.8 eV, as often high as low. MgO's was about 3 eV too low, and that of an oxide of Al and Ti 1.5 eV too high. So a change in the barrier for electrons between insulators was no better than predicting none. Where our DFT code holds a lanthanide's 4f shell in the core, it uses pslibrary's PAW files with an added f projector. That projector was set by agreement with VASP, so a repeat in VASP isn't wholly independent.", "caveats": ["The learned potential treated Dy as Y. DFT has Dy with its 4f shell in the core, so the edges leave out any 4f levels.", "By our own rule, a cell is partly crystallised if its cations' strongest Bragg peak is over half a perfect crystal's. Glassy ones have 0.15 to 0.4 of it, and some lie between.", "The hybrid's gaps of these glasses can miss those of real films by about 2 eV either way. Silica's is 9.9 eV against a measured 8.9 (Afanas'ev and Stesmans, 2000), and MgO's barriers on GaN are 2.3 eV for holes and 0.1 for electrons, against a measured 1.2 and 2.8 (Supardan and colleagues, 2019)."], "quench_ps": 13.8, "partly_crystallised": false, "strongest_bragg_peak_of_the_cations": 0.243, "barriers_ev": {"electrons": 2.126, "holes": 0.475}, "r2scan_gap_at_one_k_point_ev": 1.838, "largest_force_left_ev_angstrom": 0.105, "structure_from_learned_potential": {"lattice_angstrom": [[9.567, 5.524, 0.0], [-9.567, 5.524, 0.0], [0.0, 0.0, 48.459]], "sites_fractional": [["Ga", 0.0046, 0.5015, 0.5781], ["Ga", 0.1726, 0.8358, 0.5795], ["Ga", 0.0029, 0.0034, 0.5787], ["Ga", 0.1679, 0.3362, 0.5785], ["Ga", 0.3372, 0.6729, 0.5785], ["Ga", 0.3327, 0.1663, 0.5786], ["Ga", 0.5021, 0.5054, 0.5784], ["Ga", 0.6669, 0.8319, 0.579], ["Ga", 0.5047, 0.0079, 0.5807], ["Ga", 0.67, 0.3368, 0.5713], ["Ga", 0.8363, 0.672, 0.578], ["Ga", 0.8384, 0.1702, 0.5785], ["N", 0.1681, 0.6686, 0.5653], ["N", 0.3373, 0.0035, 0.5658], ["N", 0.1686, 0.1701, 0.5652], ["N", 0.3346, 0.5025, 0.5657], ["N", 0.5052, 0.8416, 0.566], ["N", 0.501, 0.3356, 0.5662], ["N", 0.6686, 0.6674, 0.5646], ["N", 0.8344, 0.001, 0.566], ["N", 0.6715, 0.1704, 0.5653], ["N", 0.8373, 0.5044, 0.5654], ["N", 0.0051, 0.8371, 0.5659], ["N", 0.0026, 0.3345, 0.5647], ["Ga", 0.1673, 0.6674, 0.5253], ["Ga", 0.3339, 0.0, 0.5257], ["Ga", 0.1664, 0.167, 0.5252], ["Ga", 0.3329, 0.5003, 0.5254], ["Ga", 0.501, 0.8346, 0.5258], ["Ga", 0.498, 0.3335, 0.5247], ["Ga", 0.6669, 0.6672, 0.525], ["Ga", 0.8334, 0.9996, 0.5256], ["Ga", 0.6669, 0.1645, 0.5246], ["Ga", 0.8359, 0.5025, 0.5244], ["Ga", 0.0015, 0.8345, 0.5256], ["Ga", 0.0005, 0.3332, 0.525], ["N", 0.0, 0.5, 0.5122], ["N", 0.1667, 0.8333, 0.5122], ["N", 0.0, 0.0, 0.5122], ["N", 0.1667, 0.3333, 0.5122], ["N", 0.3333, 0.6667, 0.5122], ["N", 0.3333, 0.1667, 0.5122], ["N", 0.5, 0.5, 0.5122], ["N", 0.6667, 0.8333, 0.5122], ["N", 0.5, 0.0, 0.5122], ["N", 0.6667, 0.3333, 0.5122], ["N", 0.8333, 0.6667, 0.5122], ["N", 0.8333, 0.1667, 0.5122], ["Ga", 0.0, 0.5, 0.4718], ["Ga", 0.1667, 0.8333, 0.4718], ["Ga", 0.0, 0.0, 0.4718], ["Ga", 0.1667, 0.3333, 0.4718], ["Ga", 0.3333, 0.6667, 0.4718], ["Ga", 0.3333, 0.1667, 0.4718], ["Ga", 0.5, 0.5, 0.4718], ["Ga", 0.6667, 0.8333, 0.4718], ["Ga", 0.5, 0.0, 0.4718], ["Ga", 0.6667, 0.3333, 0.4718], ["Ga", 0.8333, 0.6667, 0.4718], ["Ga", 0.8333, 0.1667, 0.4718], ["N", 0.1667, 0.6667, 0.4586], ["N", 0.3333, 1.0, 0.4586], ["N", 0.1667, 0.1667, 0.4586], ["N", 0.3333, 0.5, 0.4586], ["N", 0.5, 0.8333, 0.4586], ["N", 0.5, 0.3333, 0.4586], ["N", 0.6667, 0.6667, 0.4586], ["N", 0.8333, 1.0, 0.4586], ["N", 0.6667, 0.1667, 0.4586], ["N", 0.8333, 0.5, 0.4586], ["N", 0.0, 0.8333, 0.4586], ["N", 1.0, 0.3333, 0.4586], ["Ga", 0.1667, 0.6667, 0.4182], ["Ga", 0.3333, 1.0, 0.4182], ["Ga", 0.1667, 0.1667, 0.4182], ["Ga", 0.3333, 0.5, 0.4182], ["Ga", 0.5, 0.8333, 0.4182], ["Ga", 0.5, 0.3333, 0.4182], ["Ga", 0.6667, 0.6667, 0.4182], ["Ga", 0.8333, 1.0, 0.4182], ["Ga", 0.6667, 0.1667, 0.4182], ["Ga", 0.8333, 0.5, 0.4182], ["Ga", 0.0, 0.8333, 0.4182], ["Ga", 1.0, 0.3333, 0.4182], ["N", 0.0, 0.5, 0.405], ["N", 0.1667, 0.8333, 0.405], ["N", 0.0, 0.0, 0.405], ["N", 0.1667, 0.3333, 0.405], ["N", 0.3333, 0.6667, 0.405], ["N", 0.3333, 0.1667, 0.405], ["N", 0.5, 0.5, 0.405], ["N", 0.6667, 0.8333, 0.405], ["N", 0.5, 0.0, 0.405], ["N", 0.6667, 0.3333, 0.405], ["N", 0.8333, 0.6667, 0.405], ["N", 0.8333, 0.1667, 0.405], ["Ga", 0.0, 0.5, 0.3646], ["Ga", 0.1667, 0.8333, 0.3646], ["Ga", 0.0, 0.0, 0.3646], ["Ga", 0.1667, 0.3333, 0.3646], ["Ga", 0.3333, 0.6667, 0.3646], ["Ga", 0.3333, 0.1667, 0.3646], ["Ga", 0.5, 0.5, 0.3646], ["Ga", 0.6667, 0.8333, 0.3646], ["Ga", 0.5, 0.0, 0.3646], ["Ga", 0.6667, 0.3333, 0.3646], ["Ga", 0.8333, 0.6667, 0.3646], ["Ga", 0.8333, 0.1667, 0.3646], ["N", 0.1667, 0.6667, 0.3514], ["N", 0.3333, 1.0, 0.3514], ["N", 0.1667, 0.1667, 0.3514], ["N", 0.3333, 0.5, 0.3514], ["N", 0.5, 0.8333, 0.3514], ["N", 0.5, 0.3333, 0.3514], ["N", 0.6667, 0.6667, 0.3514], ["N", 0.8333, 1.0, 0.3514], ["N", 0.6667, 0.1667, 0.3514], ["N", 0.8333, 0.5, 0.3514], ["N", 0.0, 0.8333, 0.3514], ["N", 1.0, 0.3333, 0.3514], ["H", 0.3333, 1.0, 0.3304], ["H", 0.1667, 0.1667, 0.3304], ["H", 0.3333, 0.5, 0.3304], ["H", 0.5, 0.8333, 0.3304], ["H", 0.6667, 0.6667, 0.3304], ["H", 0.6667, 0.1667, 0.3304], ["H", 0.8333, 0.5, 0.3304], ["H", 0.0, 0.8333, 0.3304], ["H", 1.0, 0.3333, 0.3304], ["Ga", 0.9993, 0.4969, 0.0009], ["Ga", 0.1688, 0.8297, 0.0002], ["Ga", 0.0039, 0.0002, 0.9998], ["Ga", 0.1618, 0.3298, 0.9972], ["Ga", 0.3398, 0.6696, 0.9983], ["Ga", 0.3328, 0.1634, 0.9997], ["Ga", 0.4999, 0.4988, 0.0068], ["Ga", 0.6708, 0.8312, 0.9992], ["Ga", 0.5004, 0.9962, 0.0008], ["Ga", 0.6716, 0.3349, 0.0016], ["Ga", 0.8343, 0.661, 0.9982], ["Ga", 0.8283, 0.166, 0.9986], ["N", 0.1701, 0.6644, 0.0126], ["N", 0.3327, 0.9974, 0.0137], ["N", 0.169, 0.1686, 0.0127], ["N", 0.3308, 0.497, 0.0122], ["N", 0.5043, 0.8309, 0.0135], ["N", 0.4997, 0.3308, 0.0131], ["N", 0.6702, 0.6634, 0.0133], ["N", 0.8363, 0.9998, 0.0123], ["N", 0.6642, 0.1657, 0.014], ["N", 0.8359, 0.501, 0.0143], ["N", 0.9991, 0.8297, 0.0121], ["N", 0.9986, 0.3303, 0.0132], ["Ga", 0.1673, 0.6665, 0.0532], ["Ga", 0.3334, 0.9995, 0.0536], ["Ga", 0.1669, 0.1674, 0.0531], ["Ga", 0.3305, 0.4995, 0.0536], ["Ga", 0.5006, 0.8328, 0.0534], ["Ga", 0.4998, 0.3312, 0.0543], ["Ga", 0.6692, 0.6683, 0.0541], ["Ga", 0.834, 0.0006, 0.0529], ["Ga", 0.6669, 0.1661, 0.0538], ["Ga", 0.8342, 0.5008, 0.054], ["Ga", 0.9999, 0.8329, 0.053], ["Ga", 0.9995, 0.3324, 0.0531], ["N", 0.0, 0.5, 0.0668], ["N", 0.1667, 0.8333, 0.0668], ["N", 0.0, 0.0, 0.0668], ["N", 0.1667, 0.3333, 0.0668], ["N", 0.3333, 0.6667, 0.0668], ["N", 0.3333, 0.1667, 0.0668], ["N", 0.5, 0.5, 0.0668], ["N", 0.6667, 0.8333, 0.0668], ["N", 0.5, 0.0, 0.0668], ["N", 0.6667, 0.3333, 0.0668], ["N", 0.8333, 0.6667, 0.0668], ["N", 0.8333, 0.1667, 0.0668], ["Ga", 0.0, 0.5, 0.1072], ["Ga", 0.1667, 0.8333, 0.1072], ["Ga", 0.0, 0.0, 0.1072], ["Ga", 0.1667, 0.3333, 0.1072], ["Ga", 0.3333, 0.6667, 0.1072], ["Ga", 0.3333, 0.1667, 0.1072], ["Ga", 0.5, 0.5, 0.1072], ["Ga", 0.6667, 0.8333, 0.1072], ["Ga", 0.5, 0.0, 0.1072], ["Ga", 0.6667, 0.3333, 0.1072], ["Ga", 0.8333, 0.6667, 0.1072], ["Ga", 0.8333, 0.1667, 0.1072], ["N", 0.1667, 0.6667, 0.1204], ["N", 0.3333, 1.0, 0.1204], ["N", 0.1667, 0.1667, 0.1204], ["N", 0.3333, 0.5, 0.1204], ["N", 0.5, 0.8333, 0.1204], ["N", 0.5, 0.3333, 0.1204], ["N", 0.6667, 0.6667, 0.1204], ["N", 0.8333, 1.0, 0.1204], ["N", 0.6667, 0.1667, 0.1204], ["N", 0.8333, 0.5, 0.1204], ["N", 0.0, 0.8333, 0.1204], ["N", 1.0, 0.3333, 0.1204], ["Ga", 0.1667, 0.6667, 0.1608], ["Ga", 0.3333, 1.0, 0.1608], ["Ga", 0.1667, 0.1667, 0.1608], ["Ga", 0.3333, 0.5, 0.1608], ["Ga", 0.5, 0.8333, 0.1608], ["Ga", 0.5, 0.3333, 0.1608], ["Ga", 0.6667, 0.6667, 0.1608], ["Ga", 0.8333, 1.0, 0.1608], ["Ga", 0.6667, 0.1667, 0.1608], ["Ga", 0.8333, 0.5, 0.1608], ["Ga", 0.0, 0.8333, 0.1608], ["Ga", 1.0, 0.3333, 0.1608], ["N", 0.0, 0.5, 0.174], ["N", 0.1667, 0.8333, 0.174], ["N", 0.0, 0.0, 0.174], ["N", 0.1667, 0.3333, 0.174], ["N", 0.3333, 0.6667, 0.174], ["N", 0.3333, 0.1667, 0.174], ["N", 0.5, 0.5, 0.174], ["N", 0.6667, 0.8333, 0.174], ["N", 0.5, 0.0, 0.174], ["N", 0.6667, 0.3333, 0.174], ["N", 0.8333, 0.6667, 0.174], ["N", 0.8333, 0.1667, 0.174], ["Ga", 0.0, 0.5, 0.2144], ["Ga", 0.1667, 0.8333, 0.2144], ["Ga", 0.0, 0.0, 0.2144], ["Ga", 0.1667, 0.3333, 0.2144], ["Ga", 0.3333, 0.6667, 0.2144], ["Ga", 0.3333, 0.1667, 0.2144], ["Ga", 0.5, 0.5, 0.2144], ["Ga", 0.6667, 0.8333, 0.2144], ["Ga", 0.5, 0.0, 0.2144], ["Ga", 0.6667, 0.3333, 0.2144], ["Ga", 0.8333, 0.6667, 0.2144], ["Ga", 0.8333, 0.1667, 0.2144], ["N", 0.1667, 0.6667, 0.2276], ["N", 0.3333, 1.0, 0.2276], ["N", 0.1667, 0.1667, 0.2276], ["N", 0.3333, 0.5, 0.2276], ["N", 0.5, 0.8333, 0.2276], ["N", 0.5, 0.3333, 0.2276], ["N", 0.6667, 0.6667, 0.2276], ["N", 0.8333, 1.0, 0.2276], ["N", 0.6667, 0.1667, 0.2276], ["N", 0.8333, 0.5, 0.2276], ["N", 0.0, 0.8333, 0.2276], ["N", 1.0, 0.3333, 0.2276], ["H", 0.3333, 1.0, 0.2486], ["H", 0.1667, 0.1667, 0.2486], ["H", 0.3333, 0.5, 0.2486], ["H", 0.5, 0.8333, 0.2486], ["H", 0.6667, 0.6667, 0.2486], ["H", 0.6667, 0.1667, 0.2486], ["H", 0.8333, 0.5, 0.2486], ["H", 0.0, 0.8333, 0.2486], ["H", 1.0, 0.3333, 0.2486], ["O", 0.1319, 0.0362, 0.6662], ["O", 0.0052, 0.1829, 0.6598], ["O", 0.4854, 0.4978, 0.7752], ["Dy", 0.0471, 0.3924, 0.8718], ["O", 0.2579, 0.5476, 0.7688], ["Dy", 0.1332, 0.6812, 0.8258], ["O", 0.6752, 0.8053, 0.9624], ["O", 0.5754, 0.0329, 0.9071], ["Dy", 0.5373, 0.1598, 0.9385], ["O", 0.2112, 0.5385, 0.8389], ["O", 0.9211, 0.1595, 0.7895], ["O", 0.7073, 0.3345, 0.9139], ["Dy", 0.7761, 0.7614, 0.9267], ["O", 0.8078, 0.1625, 0.9617], ["Dy", 0.5207, 0.4519, 0.6959], ["O", 0.4693, 0.5824, 0.725], ["Dy", 0.6141, 0.5461, 0.8116], ["O", 0.8271, 0.6029, 0.9069], ["Dy", 0.4063, 0.6444, 0.8751], ["O", 0.6313, 0.9852, 0.666], ["Dy", 0.8017, 0.9926, 0.6436], ["O", 0.974, 0.5693, 0.8588], ["O", 0.7883, 0.9541, 0.9152], ["O", 0.8362, 0.6739, 0.6158], ["O", 0.1926, 0.8444, 0.857], ["O", 0.3235, 0.0432, 0.9139], ["O", 0.7849, 0.9624, 0.8382], ["Dy", 0.8948, 0.8238, 0.7042], ["O", 0.8277, 0.6364, 0.9596], ["O", 0.0369, 0.0144, 0.9611], ["O", 0.0382, 0.9831, 0.8035], ["O", 0.3502, 0.28, 0.7237], ["O", 0.9919, 0.7071, 0.68], ["Dy", 0.1615, 0.0657, 0.7655], ["Dy", 0.8285, 0.4893, 0.6925], ["Dy", 0.4431, 0.1104, 0.7187], ["O", 0.3048, 0.7527, 0.9007], ["O", 0.1853, 0.837, 0.6172], ["O", 0.0359, 0.8816, 0.9149], ["Dy", 0.7465, 0.2791, 0.8146], ["O", 0.8445, 0.1752, 0.6165], ["Ta", 0.1786, 0.1766, 0.6392], ["O", 0.3156, 0.0134, 0.7561], ["O", 0.1591, 0.3318, 0.6175], ["O", 0.3773, 0.7952, 0.8082], ["Dy", 0.1723, 0.5837, 0.7052], ["Dy", 0.6028, 0.1669, 0.6582], ["O", 0.5434, 0.6775, 0.8324], ["Dy", 0.7652, 0.4323, 0.8736], ["Ta", 0.9518, 0.0721, 0.8192], ["Dy", 0.6583, 0.6891, 0.7527], ["O", 0.1037, 0.7191, 0.7812], ["O", 0.6834, 0.5021, 0.6586], ["Dy", 0.7168, 0.0755, 0.7635], ["Dy", 0.9056, 0.5301, 0.7672], ["O", 0.1711, 0.8371, 0.9613], ["O", 0.7408, 0.6025, 0.7172], ["Dy", 0.1804, 0.5189, 0.9363], ["Ta", 0.837, 0.4843, 0.9386], ["O", 0.5283, 0.892, 0.8569], ["Dy", 0.5302, 0.8341, 0.7029], ["Ta", 0.5618, 0.8552, 0.8186], ["O", 0.3298, 0.7593, 0.7258], ["Ta", 0.9795, 0.3398, 0.6416], ["Ta", 0.6715, 0.6442, 0.64], ["Dy", 0.3361, 0.5404, 0.6456], ["O", 0.5689, 0.0162, 0.7307], ["O", 0.315, 0.1788, 0.6161], ["O", 0.9722, 0.5185, 0.7253], ["O", 0.4056, 0.0211, 0.6769], ["O", 0.9866, 0.4997, 0.9628], ["O", 0.8219, 0.8158, 0.6611], ["O", 0.5414, 0.6313, 0.6676], ["O", 0.6023, 0.298, 0.6961], ["O", 0.9545, 0.2134, 0.8975], ["Dy", 0.3887, 0.9492, 0.8797], ["O", 0.0496, 0.0165, 0.7266], ["O", 0.5633, 0.6948, 0.9061], ["O", 0.802, 0.2635, 0.8579], ["O", 0.1242, 0.4651, 0.6644], ["O", 0.3486, 0.6889, 0.6155], ["O", 0.994, 0.5053, 0.9121], ["O", 0.0167, 0.0169, 0.617], ["O", 0.6805, 0.8138, 0.6163], ["O", 0.5165, 0.0449, 0.6176], ["O", 0.833, 0.3244, 0.6634], ["O", 0.2361, 0.4718, 0.8963], ["Ta", 0.3238, 0.4436, 0.7507], ["O", 0.3031, 0.324, 0.6649], ["Dy", 0.0192, 0.823, 0.6427], ["Dy", 0.1311, 0.3982, 0.803], ["O", 0.6822, 0.3543, 0.9638], ["O", 0.9676, 0.4515, 0.8044], ["O", 0.1414, 0.3318, 0.9596], ["O", 0.6402, 0.8427, 0.7823], ["O", 0.1851, 0.3995, 0.72], ["Dy", 0.5352, 0.8441, 0.9359], ["Dy", 0.7509, 0.0567, 0.8809], ["Dy", 0.9526, 0.1406, 0.9381], ["O", 0.7303, 0.859, 0.7215], ["O", 0.626, 0.051, 0.8055], ["O", 0.353, 0.6721, 0.9607], ["O", 0.513, 0.5259, 0.6162], ["O", 0.6515, 0.3983, 0.8337], ["O", 0.7756, 0.6239, 0.7812], ["Dy", 0.069, 0.7202, 0.8928], ["O", 0.7477, 0.2883, 0.7691], ["O", 0.0705, 0.2361, 0.8379], ["Ta", 0.1784, 0.9829, 0.9417], ["O", 0.9918, 0.4691, 0.6149], ["Dy", 0.3112, 0.817, 0.7661], ["Dy", 0.3637, 0.8613, 0.643], ["Dy", 0.1487, 0.2066, 0.7013], ["O", 0.4997, 0.9861, 0.9634], ["O", 0.3361, 0.1483, 0.9617], ["O", 0.2113, 0.2819, 0.7739], ["O", 0.3476, 0.7085, 0.6727]]}, "structure_after_r2scan": {"lattice_angstrom": [[9.567, 5.524, 0.0], [-9.567, 5.524, 0.0], [0.0, 0.0, 48.459]], "sites_fractional": [["Ga", 0.0036, 0.5016, 0.5789], ["Ga", 0.1694, 0.835, 0.5799], ["Ga", 0.0013, 0.0036, 0.5791], ["Ga", 0.1665, 0.3363, 0.579], ["Ga", 0.3352, 0.6728, 0.5794], ["Ga", 0.3311, 0.1664, 0.579], ["Ga", 0.5, 0.5056, 0.579], ["Ga", 0.665, 0.8316, 0.5794], ["Ga", 0.5022, 0.006, 0.5819], ["Ga", 0.6684, 0.3366, 0.5722], ["Ga", 0.8338, 0.6715, 0.5785], ["Ga", 0.8367, 0.1704, 0.5789], ["N", 0.1667, 0.6687, 0.5656], ["N", 0.3358, 0.003, 0.5663], ["N", 0.1672, 0.1703, 0.5654], ["N", 0.3331, 0.503, 0.566], ["N", 0.503, 0.8407, 0.5664], ["N", 0.4997, 0.336, 0.5664], ["N", 0.6667, 0.6672, 0.5648], ["N", 0.8329, 0.0011, 0.5662], ["N", 0.6684, 0.1692, 0.5659], ["N", 0.8363, 0.5042, 0.5659], ["N", 0.0028, 0.8369, 0.5661], ["N", 0.0012, 0.3348, 0.565], ["Ga", 0.1672, 0.6674, 0.5257], ["Ga", 0.3338, 0.9998, 0.5261], ["Ga", 0.1661, 0.1671, 0.5255], ["Ga", 0.3327, 0.5005, 0.5257], ["Ga", 0.5006, 0.8346, 0.5262], ["Ga", 0.4979, 0.3337, 0.525], ["Ga", 0.6667, 0.6672, 0.5252], ["Ga", 0.8332, 0.9996, 0.5259], ["Ga", 0.6664, 0.1643, 0.5251], ["Ga", 0.8358, 0.5025, 0.5248], ["Ga", 0.0012, 0.8345, 0.5258], ["Ga", 0.0005, 0.3333, 0.5253], ["N", 0.0, 0.5, 0.5122], ["N", 0.1667, 0.8333, 0.5122], ["N", 0.0, 0.0, 0.5122], ["N", 0.1667, 0.3333, 0.5122], ["N", 0.3333, 0.6667, 0.5122], ["N", 0.3333, 0.1667, 0.5122], ["N", 0.5, 0.5, 0.5122], ["N", 0.6667, 0.8333, 0.5122], ["N", 0.5, 0.0, 0.5122], ["N", 0.6667, 0.3333, 0.5122], ["N", 0.8333, 0.6667, 0.5122], ["N", 0.8333, 0.1667, 0.5122], ["Ga", 0.0, 0.5, 0.4718], ["Ga", 0.1667, 0.8333, 0.4718], ["Ga", 0.0, 0.0, 0.4718], ["Ga", 0.1667, 0.3333, 0.4718], ["Ga", 0.3333, 0.6667, 0.4718], ["Ga", 0.3333, 0.1667, 0.4718], ["Ga", 0.5, 0.5, 0.4718], ["Ga", 0.6667, 0.8333, 0.4718], ["Ga", 0.5, 0.0, 0.4718], ["Ga", 0.6667, 0.3333, 0.4718], ["Ga", 0.8333, 0.6667, 0.4718], ["Ga", 0.8333, 0.1667, 0.4718], ["N", 0.1667, 0.6667, 0.4586], ["N", 0.3333, 1.0, 0.4586], ["N", 0.1667, 0.1667, 0.4586], ["N", 0.3333, 0.5, 0.4586], ["N", 0.5, 0.8333, 0.4586], ["N", 0.5, 0.3333, 0.4586], ["N", 0.6667, 0.6667, 0.4586], ["N", 0.8333, 1.0, 0.4586], ["N", 0.6667, 0.1667, 0.4586], ["N", 0.8333, 0.5, 0.4586], ["N", 0.0, 0.8333, 0.4586], ["N", 1.0, 0.3333, 0.4586], ["Ga", 0.1667, 0.6667, 0.4182], ["Ga", 0.3333, 1.0, 0.4182], ["Ga", 0.1667, 0.1667, 0.4182], ["Ga", 0.3333, 0.5, 0.4182], ["Ga", 0.5, 0.8333, 0.4182], ["Ga", 0.5, 0.3333, 0.4182], ["Ga", 0.6667, 0.6667, 0.4182], ["Ga", 0.8333, 1.0, 0.4182], ["Ga", 0.6667, 0.1667, 0.4182], ["Ga", 0.8333, 0.5, 0.4182], ["Ga", 0.0, 0.8333, 0.4182], ["Ga", 1.0, 0.3333, 0.4182], ["N", 0.0, 0.5, 0.405], ["N", 0.1667, 0.8333, 0.405], ["N", 0.0, 0.0, 0.405], ["N", 0.1667, 0.3333, 0.405], ["N", 0.3333, 0.6667, 0.405], ["N", 0.3333, 0.1667, 0.405], ["N", 0.5, 0.5, 0.405], ["N", 0.6667, 0.8333, 0.405], ["N", 0.5, 0.0, 0.405], ["N", 0.6667, 0.3333, 0.405], ["N", 0.8333, 0.6667, 0.405], ["N", 0.8333, 0.1667, 0.405], ["Ga", 0.0, 0.5, 0.3646], ["Ga", 0.1667, 0.8333, 0.3646], ["Ga", 0.0, 0.0, 0.3646], ["Ga", 0.1667, 0.3333, 0.3646], ["Ga", 0.3333, 0.6667, 0.3646], ["Ga", 0.3333, 0.1667, 0.3646], ["Ga", 0.5, 0.5, 0.3646], ["Ga", 0.6667, 0.8333, 0.3646], ["Ga", 0.5, 0.0, 0.3646], ["Ga", 0.6667, 0.3333, 0.3646], ["Ga", 0.8333, 0.6667, 0.3646], ["Ga", 0.8333, 0.1667, 0.3646], ["N", 0.1667, 0.6667, 0.3514], ["N", 0.3333, 1.0, 0.3514], ["N", 0.1667, 0.1667, 0.3514], ["N", 0.3333, 0.5, 0.3514], ["N", 0.5, 0.8333, 0.3514], ["N", 0.5, 0.3333, 0.3514], ["N", 0.6667, 0.6667, 0.3514], ["N", 0.8333, 1.0, 0.3514], ["N", 0.6667, 0.1667, 0.3514], ["N", 0.8333, 0.5, 0.3514], ["N", 0.0, 0.8333, 0.3514], ["N", 1.0, 0.3333, 0.3514], ["H", 0.3333, 1.0, 0.3304], ["H", 0.1667, 0.1667, 0.3304], ["H", 0.3333, 0.5, 0.3304], ["H", 0.5, 0.8333, 0.3304], ["H", 0.6667, 0.6667, 0.3304], ["H", 0.6667, 0.1667, 0.3304], ["H", 0.8333, 0.5, 0.3304], ["H", 0.0, 0.8333, 0.3304], ["H", 1.0, 0.3333, 0.3304], ["Ga", 0.9968, 0.4959, 0.0006], ["Ga", 0.1674, 0.8294, 0.0003], ["Ga", 0.0023, 0.9994, 0.9998], ["Ga", 0.1602, 0.3297, 0.9973], ["Ga", 0.3376, 0.6687, 0.9983], ["Ga", 0.3303, 0.1618, 0.9996], ["Ga", 0.499, 0.4986, 0.0063], ["Ga", 0.6683, 0.8297, 0.9992], ["Ga", 0.4996, 0.9961, 0.0007], ["Ga", 0.6696, 0.3335, 0.0014], ["Ga", 0.8321, 0.6597, 0.9981], ["Ga", 0.8275, 0.1656, 0.9989], ["N", 0.1678, 0.6636, 0.0126], ["N", 0.3315, 0.9967, 0.0137], ["N", 0.1673, 0.168, 0.0128], ["N", 0.33, 0.4968, 0.0123], ["N", 0.5026, 0.8302, 0.0136], ["N", 0.4977, 0.3298, 0.013], ["N", 0.6691, 0.6627, 0.0135], ["N", 0.8347, 0.9985, 0.0124], ["N", 0.6633, 0.1652, 0.0142], ["N", 0.8337, 0.4999, 0.0143], ["N", 0.9976, 0.8289, 0.0121], ["N", 0.9975, 0.3306, 0.0133], ["Ga", 0.1669, 0.6663, 0.053], ["Ga", 0.3333, 0.9994, 0.0535], ["Ga", 0.1667, 0.1675, 0.053], ["Ga", 0.3304, 0.4994, 0.0534], ["Ga", 0.5004, 0.8329, 0.0533], ["Ga", 0.4996, 0.3311, 0.054], ["Ga", 0.6691, 0.6681, 0.0539], ["Ga", 0.8337, 0.0004, 0.0528], ["Ga", 0.6667, 0.1661, 0.0537], ["Ga", 0.8339, 0.5007, 0.0538], ["Ga", 0.9995, 0.8327, 0.0528], ["Ga", 0.9994, 0.3325, 0.0531], ["N", 0.0, 0.5, 0.0668], ["N", 0.1667, 0.8333, 0.0668], ["N", 0.0, 0.0, 0.0668], ["N", 0.1667, 0.3333, 0.0668], ["N", 0.3333, 0.6667, 0.0668], ["N", 0.3333, 0.1667, 0.0668], ["N", 0.5, 0.5, 0.0668], ["N", 0.6667, 0.8333, 0.0668], ["N", 0.5, 0.0, 0.0668], ["N", 0.6667, 0.3333, 0.0668], ["N", 0.8333, 0.6667, 0.0668], ["N", 0.8333, 0.1667, 0.0668], ["Ga", 0.0, 0.5, 0.1072], ["Ga", 0.1667, 0.8333, 0.1072], ["Ga", 0.0, 0.0, 0.1072], ["Ga", 0.1667, 0.3333, 0.1072], ["Ga", 0.3333, 0.6667, 0.1072], ["Ga", 0.3333, 0.1667, 0.1072], ["Ga", 0.5, 0.5, 0.1072], ["Ga", 0.6667, 0.8333, 0.1072], ["Ga", 0.5, 0.0, 0.1072], ["Ga", 0.6667, 0.3333, 0.1072], ["Ga", 0.8333, 0.6667, 0.1072], ["Ga", 0.8333, 0.1667, 0.1072], ["N", 0.1667, 0.6667, 0.1204], ["N", 0.3333, 1.0, 0.1204], ["N", 0.1667, 0.1667, 0.1204], ["N", 0.3333, 0.5, 0.1204], ["N", 0.5, 0.8333, 0.1204], ["N", 0.5, 0.3333, 0.1204], ["N", 0.6667, 0.6667, 0.1204], ["N", 0.8333, 1.0, 0.1204], ["N", 0.6667, 0.1667, 0.1204], ["N", 0.8333, 0.5, 0.1204], ["N", 0.0, 0.8333, 0.1204], ["N", 1.0, 0.3333, 0.1204], ["Ga", 0.1667, 0.6667, 0.1608], ["Ga", 0.3333, 1.0, 0.1608], ["Ga", 0.1667, 0.1667, 0.1608], ["Ga", 0.3333, 0.5, 0.1608], ["Ga", 0.5, 0.8333, 0.1608], ["Ga", 0.5, 0.3333, 0.1608], ["Ga", 0.6667, 0.6667, 0.1608], ["Ga", 0.8333, 1.0, 0.1608], ["Ga", 0.6667, 0.1667, 0.1608], ["Ga", 0.8333, 0.5, 0.1608], ["Ga", 0.0, 0.8333, 0.1608], ["Ga", 1.0, 0.3333, 0.1608], ["N", 0.0, 0.5, 0.174], ["N", 0.1667, 0.8333, 0.174], ["N", 0.0, 0.0, 0.174], ["N", 0.1667, 0.3333, 0.174], ["N", 0.3333, 0.6667, 0.174], ["N", 0.3333, 0.1667, 0.174], ["N", 0.5, 0.5, 0.174], ["N", 0.6667, 0.8333, 0.174], ["N", 0.5, 0.0, 0.174], ["N", 0.6667, 0.3333, 0.174], ["N", 0.8333, 0.6667, 0.174], ["N", 0.8333, 0.1667, 0.174], ["Ga", 0.0, 0.5, 0.2144], ["Ga", 0.1667, 0.8333, 0.2144], ["Ga", 0.0, 0.0, 0.2144], ["Ga", 0.1667, 0.3333, 0.2144], ["Ga", 0.3333, 0.6667, 0.2144], ["Ga", 0.3333, 0.1667, 0.2144], ["Ga", 0.5, 0.5, 0.2144], ["Ga", 0.6667, 0.8333, 0.2144], ["Ga", 0.5, 0.0, 0.2144], ["Ga", 0.6667, 0.3333, 0.2144], ["Ga", 0.8333, 0.6667, 0.2144], ["Ga", 0.8333, 0.1667, 0.2144], ["N", 0.1667, 0.6667, 0.2276], ["N", 0.3333, 1.0, 0.2276], ["N", 0.1667, 0.1667, 0.2276], ["N", 0.3333, 0.5, 0.2276], ["N", 0.5, 0.8333, 0.2276], ["N", 0.5, 0.3333, 0.2276], ["N", 0.6667, 0.6667, 0.2276], ["N", 0.8333, 1.0, 0.2276], ["N", 0.6667, 0.1667, 0.2276], ["N", 0.8333, 0.5, 0.2276], ["N", 0.0, 0.8333, 0.2276], ["N", 1.0, 0.3333, 0.2276], ["H", 0.3333, 1.0, 0.2486], ["H", 0.1667, 0.1667, 0.2486], ["H", 0.3333, 0.5, 0.2486], ["H", 0.5, 0.8333, 0.2486], ["H", 0.6667, 0.6667, 0.2486], ["H", 0.6667, 0.1667, 0.2486], ["H", 0.8333, 0.5, 0.2486], ["H", 0.0, 0.8333, 0.2486], ["H", 1.0, 0.3333, 0.2486], ["O", 0.1318, 0.0347, 0.6659], ["O", 0.004, 0.182, 0.6599], ["O", 0.4732, 0.4777, 0.777], ["Dy", 0.039, 0.3835, 0.8717], ["O", 0.2413, 0.5136, 0.7689], ["Dy", 0.1263, 0.6676, 0.825], ["O", 0.6648, 0.7952, 0.9627], ["O", 0.5649, 0.0249, 0.9074], ["Dy", 0.5269, 0.1547, 0.9379], ["O", 0.2008, 0.523, 0.8387], ["O", 0.9117, 0.1506, 0.7915], ["O", 0.7003, 0.3272, 0.9138], ["Dy", 0.7637, 0.753, 0.9263], ["O", 0.8076, 0.161, 0.9622], ["Dy", 0.5121, 0.4417, 0.6952], ["O", 0.4523, 0.5534, 0.726], ["Dy", 0.6084, 0.5376, 0.8123], ["O", 0.8185, 0.5954, 0.9066], ["Dy", 0.3972, 0.6372, 0.8752], ["O", 0.6465, 0.996, 0.6696], ["Dy", 0.8002, 0.9946, 0.6434], ["O", 0.967, 0.5579, 0.8587], ["O", 0.7764, 0.9487, 0.9167], ["O", 0.8294, 0.6748, 0.6162], ["O", 0.1848, 0.8291, 0.8567], ["O", 0.3153, 0.0364, 0.9136], ["O", 0.7711, 0.9523, 0.8402], ["Dy", 0.8744, 0.8128, 0.7048], ["O", 0.8195, 0.6306, 0.9597], ["O", 0.0331, 0.0125, 0.9613], ["O", 0.0199, 0.9624, 0.8068], ["O", 0.3447, 0.2653, 0.7235], ["O", 0.9758, 0.7084, 0.6803], ["Dy", 0.135, 0.0303, 0.7677], ["Dy", 0.8274, 0.4897, 0.6924], ["Dy", 0.4413, 0.1113, 0.7205], ["O", 0.2939, 0.7445, 0.9016], ["O", 0.1747, 0.8343, 0.6177], ["O", 0.0258, 0.8729, 0.9152], ["Dy", 0.7386, 0.2696, 0.814], ["O", 0.8418, 0.1776, 0.6168], ["Ta", 0.177, 0.178, 0.6394], ["O", 0.3084, 0.0107, 0.7573], ["O", 0.1578, 0.3333, 0.618], ["O", 0.3691, 0.7796, 0.8082], ["Dy", 0.1727, 0.56, 0.709], ["Dy", 0.6017, 0.1598, 0.6596], ["O", 0.5353, 0.6665, 0.834], ["Dy", 0.758, 0.4225, 0.8732], ["Ta", 0.938, 0.0584, 0.821], ["Dy", 0.6407, 0.6698, 0.7531], ["O", 0.1009, 0.7178, 0.7807], ["O", 0.6785, 0.5024, 0.6587], ["Dy", 0.7118, 0.0614, 0.7643], ["Dy", 0.9018, 0.5229, 0.767], ["O", 0.1663, 0.8349, 0.9616], ["O", 0.7298, 0.5927, 0.7178], ["Dy", 0.1737, 0.5172, 0.936], ["Ta", 0.8291, 0.4788, 0.9382], ["O", 0.5149, 0.8778, 0.8577], ["Dy", 0.5218, 0.837, 0.7036], ["Ta", 0.5532, 0.8423, 0.8194], ["O", 0.3282, 0.7387, 0.7288], ["Ta", 0.9779, 0.3407, 0.6422], ["Ta", 0.664, 0.6435, 0.6404], ["Dy", 0.331, 0.5401, 0.6464], ["O", 0.5471, 0.9999, 0.7348], ["O", 0.3128, 0.1786, 0.6163], ["O", 0.9714, 0.5152, 0.7251], ["O", 0.4082, 0.0107, 0.6798], ["O", 0.9799, 0.4971, 0.9628], ["O", 0.8131, 0.8171, 0.6615], ["O", 0.5352, 0.6287, 0.6685], ["O", 0.6005, 0.294, 0.6964], ["O", 0.9449, 0.2046, 0.8976], ["Dy", 0.3784, 0.9389, 0.8797], ["O", 0.0333, 0.9973, 0.7278], ["O", 0.5521, 0.6877, 0.9068], ["O", 0.7926, 0.2537, 0.8579], ["O", 0.1201, 0.461, 0.666], ["O", 0.3412, 0.6885, 0.6164], ["O", 0.985, 0.4977, 0.9118], ["O", 0.0121, 0.0173, 0.6173], ["O", 0.6735, 0.8139, 0.6167], ["O", 0.5102, 0.0344, 0.6194], ["O", 0.8302, 0.3247, 0.6635], ["O", 0.227, 0.4647, 0.8966], ["Ta", 0.3125, 0.4107, 0.7519], ["O", 0.2997, 0.3222, 0.6655], ["Dy", 0.0092, 0.8236, 0.6431], ["Dy", 0.1178, 0.3789, 0.8032], ["O", 0.6751, 0.3484, 0.9637], ["O", 0.9613, 0.4441, 0.8043], ["O", 0.1368, 0.3319, 0.9599], ["O", 0.6389, 0.8286, 0.7844], ["O", 0.1653, 0.3661, 0.7221], ["Dy", 0.5281, 0.8395, 0.9358], ["Dy", 0.7404, 0.0496, 0.8814], ["Dy", 0.9484, 0.1371, 0.938], ["O", 0.7106, 0.8469, 0.7237], ["O", 0.6174, 0.0389, 0.8057], ["O", 0.3462, 0.6697, 0.9609], ["O", 0.5057, 0.5251, 0.6167], ["O", 0.6447, 0.3881, 0.8336], ["O", 0.7653, 0.6092, 0.781], ["Dy", 0.0597, 0.7113, 0.8923], ["O", 0.7466, 0.2764, 0.7687], ["O", 0.0594, 0.2213, 0.8396], ["Ta", 0.1705, 0.9771, 0.9413], ["O", 0.9953, 0.4739, 0.6159], ["Dy", 0.315, 0.8225, 0.7664], ["Dy", 0.3463, 0.8541, 0.6441], ["Dy", 0.1413, 0.1846, 0.7019], ["O", 0.4982, 0.9861, 0.9636], ["O", 0.3288, 0.142, 0.9618], ["O", 0.2008, 0.2497, 0.7755], ["O", 0.3397, 0.7048, 0.674]]}, "definitions": "The barrier for holes is the channel's valence edge less the insulator's, and that for electrons is the insulator's conduction edge less the channel's. By our own rule, the glass's valence edge passes over one filled level for every 20 anions, which in oxides usually puts it 0.2 to 0.7 eV under the highest, and with nitrogen can put it further. Its conduction edge passes over up to as many empty levels that are spread over fewer than ten atoms.", "run_times": ["r²SCAN and HSE06 on the channel's crystal in our DFT code (4 atoms): 11 s on 16 vCPUs (Intel Xeon).", "melt, quench and vibrations of the glass with PET-MAD, 6 runs (97 atoms): 867 to 1,412 s each on 4 vCPUs (Intel Xeon).", "r²SCAN relaxation of the glass in our DFT code, 6 runs (97 atoms): 192 to 1,013 s each on 16 vCPUs (Intel Xeon).", "levels of the glass in our DFT code, once with HSE06 and twice with dielectric-dependent PBE0, 6 runs (97 atoms): 287 to 488 s each on 16 vCPUs (Intel Xeon).", "melt and quench of the insulator on the channel with PET-MAD, 10 runs (285 atoms): 912 to 1,509 s each on 16 vCPUs (AMD EPYC, Intel Xeon).", "r²SCAN relaxation of the stack in our DFT code, 10 runs (375 atoms): 426 to 1,205 s each on 16 vCPUs (Intel Xeon)."]}